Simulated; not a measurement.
{"formula": "CdSnSbP", "space_group": "Cc", "property": "point defect", "of": {"defect": "Al on Sn's site"}, "method": {"name": "r²SCAN+rVV10 supercell at one k-point, searched from several starting structures in PBEsol, corrected for its size, and set against HSE06's band edges", "program": "VASP 6.6.1, with our DFT code for the band edges and the permittivity, and pydefect 0.10.1 for the correction", "known_error": "Twenty-four acceptors' levels were 0.26 eV from measured ones on average, and mostly too deep; formation energies were 0.5 eV off for Schottky and Frenkel pairs, nearly all in halides, and a like calculation of neutral oxygen vacancies was 0.8 eV off."}, "notes": ["Only the nearest neighbours are listed, so longer bonds may be left out."], "caution": "Some of these results are doubtful; see the notes after them.", "values": {"host_band_gap_eV": 0.59, "stable_charges": [0, -1], "transition_levels": [{"charges": "0/-1", "above_valence_band_eV": 0.02, "below_conduction_band_eV": 0.57, "kind": "shallow acceptor"}], "formation_energy_with_fermi_level_at_valence_band_top_eV": {"0": 0.97, "-1": 0.99}, "formation_energy_with_fermi_level_in_mid_gap_eV": 0.69, "growth_for_these_energies": {"favours_the_defect": "most", "chemical_potentials_from_elements_at_0_K_eV": {"Al": -1.19, "Sn": 0.0}, "in_equilibrium_with": ["the phases into which the crystal would decompose, in its place", "solid CdSnP₂ from the Materials Project", "solid CdSnSb₂ from the Materials Project", "solid AlP from the Materials Project", "solid CdSb from the Materials Project"]}}, "structure": {"cell": {"a": 8.801, "b": 8.81, "c": 7.432, "beta": 125.24}, "sites": [["Cd", "4a", 0, 0.1485, 0], ["Sn", "4a", 0.0355, 0.3877, 0.5012], ["Sb", "4a", 0.1457, 0.121, 0.7504], ["P", "4a", 0.1446, 0.3806, 0.251]], "relaxed_in": "r²SCAN+rVV10", "starting_structure": "a calculated one from the Open Quantum Materials Database"}, "ground_state": {"method": "r²SCAN+rVV10", "program": "our DFT code", "energy_above_hull_meV_per_atom": 20, "magnetic_order": "none"}, "notes_on_the_results": {"notes": ["Charges from +1 to −1 were calculated, in a supercell of 48 atoms whose images lie 11.5 Å apart. There, at one mean-value k-point, away from Γ, VASP relaxed ten defect structures with PBEsol, and then, with r²SCAN+rVV10, the best at each charge that the defect held. A relaxation stops, often at its first step in the second functional, once it is predicted to gain under 4 meV more in the first or 8 meV in the second, and that gain is counted. One that runs out of steps may have up to 50 meV left. The size correction (after Kumagai and Oba) uses a static permittivity of 13.7 to 14.7 by axis, from our DFT code's perturbation theory with r²SCAN. That functional gives this crystal a direct gap of only 0.31 eV, so the permittivity is a rough one, from a coarse k-mesh that avoids the points of high symmetry.", "Aligned by the mean electrostatic potential, HSE06's valence-band top lies 0.17 eV below r²SCAN+rVV10's, and its conduction-band bottom 0.14 eV above r²SCAN+rVV10's, whose gap is 0.29 eV with the supercell's settings. These values leave out spin–orbit coupling, which narrows the ground state's gap by 0.07 eV. Unless it is said below, a deep level stays put while those edges move, so its depth changes by that edge's shift.", "The level (0/−1) is shallow: no deeper state of its hole was found by a search that began in PBEsol, and a hydrogen-like model with a calculated band mass of 0.26 free-electron masses binds it by roughly 0.018 eV.", "At a charge of −1, it has 2 P at 2.38 Å and 2 Sb at 2.67 Å, where Sn had 2 P at 2.54 Å and 2 Sb at 2.80 Å.", "These energies put the crystal 20 meV per atom above its competing phases of other formulas, which is within the functional's error, so it is taken as level with them, which narrows the chemical potentials' range or fixes them.", "These numbers aren't settled, and are only for information. With the Fermi level at the valence-band top, the formation energy came out at 2.85 eV at a charge of +1.", "The remaining notes are on the crystal's structure and ground state.", "In r²SCAN+rVV10, a gap as narrow as this crystal's is often half the real one, or less."]}, "run_times": {"this_property": ["Our DFT code, r²SCAN single point, 2 runs (8 atoms): 9 s (36 k-points) and 16 s (180 k-points) on 4 vCPUs (Intel Xeon 6975P-C).", "Our DFT code, r²SCAN single point with band energies, 5 runs (8 atoms): from 8 s (100 k-points, bands at 1 k-point) to 52 s (100 k-points, bands at 177 k-points) on 4 vCPUs, summing to 1.8 min.", "Our DFT code, HSE06 single point with band energies (8 atoms, 75 k-points, bands at 4 k-points): 2.3 min on 16 vCPUs (AMD EPYC).", "Our DFT code, r²SCAN DFPT permittivity and Born charges with their ground state (8 atoms, 32 k-points): 2.9 min on 4 vCPUs (AMD EPYC 9R45).", "Our DFT code, r²SCAN DFPT Γ-point phonons with their ground state (8 atoms, 32 k-points): 21 min on 4 vCPUs (AMD EPYC 9R45).", "pydefect, finite-size charge corrections, 9 runs: 3 s each on 4 vCPUs (AMD EPYC), summing to 27 s.", "Its runs, timed or not, include those on the perfect crystal, and any on an element, but not those behind its hull of competing phases."]}}